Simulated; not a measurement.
{"formula": "Sb2(SO4)3", "space_group": "R-3", "property": "band gap under pressure", "method": {"name": "r²SCAN, from cells of slightly less and more volume with the shape and atoms relaxed, at 0 K", "program": "dft", "known_error": "In our tests of r²SCAN on nine mostly stiff crystals without moments, the gap's dE/d ln V was on average 1.0 eV from the measured one and its dE/dP 7 meV per GPa, though a soft crystal's error per GPa can be many times that."}, "notes": ["The slopes leave out spin–orbit coupling, which can change them.", "The remaining notes are on the crystal's structure and ground state.", "The gap in r²SCAN is typically 20 to 30% too narrow, by our tests.", "With spin–orbit coupling a gap in r²SCAN is usually too narrow, so it needn't be nearer the real one than the gap without."], "caution": "Some of these results are doubtful; see the notes after them.", "values": {"gap_slope_with_pressure_meV_per_GPa": null, "gap_slope_with_log_volume_eV": null, "least_direct_gap_slope_with_log_volume_eV": 1.9, "hydrostatic_bulk_modulus_GPa": 11.7}, "structure": {"cell": {"a": 9.461, "c": 20.737}, "sites": [["Sb", "6c", 0, 0, 0.1294], ["Sb", "6c", 0, 0, 0.3618], ["S", "18f", 0.0092, 0.2602, 0.2504], ["O", "18f", 0.0109, 0.7612, 0.0858], ["O", "18f", -0.008, 0.1757, 0.187], ["O", "18f", 0.0355, 0.5217, 0.0687], ["O", "18f", 0.0713, 0.8744, 0.6996]], "relaxed_in": "r²SCAN", "starting_structure": "a calculated one from the Alexandria database"}, "ground_state": {"method": "r²SCAN", "program": "dft", "energy_above_hull_meV_per_atom": 21, "band_gap_eV": 4.92, "band_gap_with_spin_orbit_eV": 4.78, "magnetic_order": "none"}, "notes_on_the_results": {"notes": ["With 2% less and more volume (steps of 0.02 in ln V), and the shape and atoms relaxed, the pressure changes by +0.25 and −0.22 GPa, which is a bulk modulus of 11.7 GPa. Each 1% of volume changes a by 0.17% and c by 0.66%.", "The r²SCAN gap changes by −37 meV when squeezed and by −12 meV when stretched. Those make no single slope, as the bottom of the conduction bands moves to another k-point when stretched. The squeezed side alone gives a dE/d ln V of 1.84 eV and the stretched side −0.60, and neither counts as a result.", "The least direct gap changes by −37 meV when squeezed and by +39 meV when stretched, so its dE/d ln V is 1.90 eV and its dE/dP is −161.8 meV per GPa.", "In this method a strain lowers the structure's energy, so it is mechanically unstable, and these results are for it with its symmetry kept.", "The remaining notes are on the crystal's structure and ground state.", "The crystal lies 21 meV per atom above another structure of this formula, one from OQMD in space group P2_1/c."]}, "run_times": {"this_property": ["r²SCAN relaxation in a fixed cell, 5 runs (34 atoms, 80 k-points): from 9 s (1 step) to 51 s (8 steps) on 16 vCPUs, summing to 2.2 min.", "r²SCAN single point with band energies, 3 runs (34 atoms, 3×3×3 k-mesh, bands at 31 k-points): 23 to 26 s each on 16 vCPUs (Intel Xeon), summing to 75 s.", "Together these used 55 vCPU-minutes."]}}